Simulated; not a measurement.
{"material": "A free film of rock salt (Fm-3m) MgO with (110) faces, 10 layers of cations thick, in a 2×2 cell, at its crystal's own lattice, with 2 × (HCl taken up) on each face of the cell", "series": ["A free film of rock salt (Fm-3m) MgO with (110) faces, 10 layers of cations thick, in a 2×2 cell, at its crystal's own lattice, with both faces ended alike. What changes is the ending."], "method": "Plane-wave PAW DFT in VASP 6.6.1, with static nuclei and a 600 eV cutoff, on a neutral periodic film of Mg40O40Cl4H4 with 14 Å of vacuum and a dipole correction. It was cut from the crystal's r²SCAN+rVV10 structure (indexed on a cell of 4.187, 4.187 and 4.187 Å at 90.0°, 90.0° and 90.0°), with a face of 5.921 × 8.374 Å at 90.0°. Energies are on a 3×1 k-mesh that is shifted off Γ. Levels are on a 3×2 one with Γ, which can miss a band's edge, and so are HSE06's energies, as differences from r²SCAN+rVV10's. One-shot HSE06 is HSE06's energy and levels on r²SCAN+rVV10's orbitals, without self-consistency. There is no vibrational energy, substrate or electrode. The learned potential PET-MAD, with an electrostatic term of ours, relaxed 483 arrangements of a face on 1 cut of the crystal, with the inside held, and then 45 whole films. With its steps, r²SCAN+rVV10 relaxed 4 structures, and this is the lowest that keeps the phase. The others ended +0.12, +0.16 and +0.24 eV from it. No larger cell was searched, and no other phase unless the film fell into it. Its cations were cut only as they can be in the face's smallest cell. Every atom was free, with no symmetry. The other functionals' values are single points on that structure and on its crystal's. By our own marks, a film keeps its phase if at most a twentieth of its middle layers' bonds break, as few are new, and as vectors they lie within 0.35 Å of the crystal's on average. A bond that moves by over 1.2 Å counts as broken.", "known_errors": ["We have no measured energy for this sort of ending.", "The crystals' ionisation energies in HSE06, one-shot or self-consistent, against 9 from photoemission on oxides and GaN: 7% off on average (our mark is 10%), and 3 are too large in size; the changes between them are 71% off (mark 50%), and 24 of 27 go the right way. This missed our marks.", "A search with twice the effort, from another seed, found a lower form, by over 0.02 J/m², in 3 of 34 films with an ending or moved ions that keep their phase. The largest gain was 0.09 J/m², or 8% of their mean surface energy.", "The records give the forms so found, but a film with no such start may have missed as much.", "With hydrogen on the faces, the levels depend on which of several nearly tied arrangements is lowest. In 33 of our first 94 watered films with several forms, those within 0.1 eV of each other differed by over 0.5 eV in the vacuum's step, and by up to 1.9 eV, or 30% of an ionisation energy.", "In PBEsol, Quantum ESPRESSO's energies for each area differ from VASP's by 1.1% on average, in 82 of our bare films.", "On average over the 12 of our bare MgO films that had both, one-shot HSE06 differs from self-consistent HSE06 by 0.3% in the energy for each area, +0.18 eV (+3.1%) in the ionisation energy and +0.05 eV (+1.3%) in the gap."], "thickness_at_the_crystal's_density_nm": 1.48, "r²SCAN+rVV10_phase": "Of the 144 bonds that its middle has as cut, it has broken 0, and it has made 0 new. As vectors they lie 0.02 Å from the crystal's. The coordination there is 6.0. So it keeps its phase.", "energies": {"about": "The film's energy over that of its crystal and the gases, for the area of its two faces, so it's their mean. The cell takes up 4 HCl, as free molecules at 0 K.", "surface_energy_J_per_m2": {"r²SCAN+rVV10": 0.664, "r²SCAN": 0.573, "PBEsol": 0.542, "LDA": 0.52, "one-shot HSE06": 0.526, "spread_as_percent_of_the_main_value": 22}, "the_compound's_usual_phase": "rock salt (Fm-3m)", "the_film's_energy_over_that_phase's_crystal_and_the_gases_meV_per_cation": {"r²SCAN+rVV10": 102.7, "r²SCAN": 88.6, "PBEsol": 83.9, "LDA": 80.4, "one-shot HSE06": 81.3}, "coverage": "4.03 × (HCl taken up) per nm²", "energy_of_the_change_from_the_bare_film_eV": {"for": "each (HCl taken up)", "r²SCAN+rVV10": -3.157, "r²SCAN": -3.011, "PBEsol": -2.82, "LDA": -3.142, "one-shot HSE06": -2.916, "methods_agree_on_the_sign": "yes"}}, "r²SCAN+rVV10_stress": {"about": "The film's stress beyond its crystal's, as the mean of its two faces. It's positive where a face would shrink, and x is along the cell's first axis.", "surface_stress_N_per_m": {"xx": -3.44, "yy": 0.55, "xy": 0.0}}, "levels_eV": {"the_top's_vacuum_over_the_bottom's": {"r²SCAN+rVV10": 0.0, "r²SCAN": 0.0, "PBEsol": 0.0, "LDA": 0.0}, "about_the_edges": "Against the vacuum beside each face. The film's own edges are its last filled and first empty levels, wherever in the film they lie. The crystal's edges are those of the bulk, placed by the mean potential at the middle layers' cations, so they leave out surface states and confinement.", "the_film's_own_edges": {"r²SCAN+rVV10": {"top": {"ionisation_energy": 7.41, "electron_affinity": 3.05}, "bottom": {"ionisation_energy": 7.41, "electron_affinity": 3.05}, "gap": 4.36}, "one-shot HSE06": {"top": {"ionisation_energy": 8.24, "electron_affinity": 2.86}, "bottom": {"ionisation_energy": 8.24, "electron_affinity": 2.86}, "gap": 5.38}}, "the_crystal's_edges": {"r²SCAN+rVV10": {"top": {"ionisation_energy": 7.98, "electron_affinity": 2.23}, "bottom": {"ionisation_energy": 7.98, "electron_affinity": 2.23}, "gap": 5.75}, "one-shot HSE06": {"top": {"ionisation_energy": 8.76, "electron_affinity": 2.16}, "bottom": {"ionisation_energy": 8.76, "electron_affinity": 2.16}, "gap": 6.6}}, "change_in_the_crystal's_ionisation_energy_from_the_bare_film_as_the_faces'_mean": {"r²SCAN+rVV10": 2.17, "one-shot HSE06": 2.17, "methods_agree_on_the_sign": "yes"}}, "r²SCAN+rVV10_structure": {"about": "Coordinations are Hoppe's effective ones, with their weighted bond lengths. An anion's charge is Bader's, with its hydrogens'. A face's anions are those down to 1.2 Å under its outer layer of cations.", "space_group_within_0.05_A": "P-1", "its_cut_leaves_two_like_faces": true, "the_crystal": {"coordination": 6.0, "bond_A": 2.093, "bader_charge_e": 1.67, "anions": ["4 O on 6 cations at 2.09 Å, -1.67 e"]}, "layers_of_cations_from_the_top": {"coordination": [4.6, 5.9, 6.0, 6.0, 6.0, 6.0, 6.0, 6.0, 5.9, 4.6], "bond_A": [2.128, 2.065, 2.098, 2.091, 2.094, 2.094, 2.091, 2.098, 2.065, 2.128], "bader_charge_e": [1.66, 1.67, 1.67, 1.67, 1.67, 1.67, 1.67, 1.67, 1.67, 1.66]}, "spacings_between_them_A": [1.439, 1.491, 1.481, 1.478, 1.484, 1.479, 1.481, 1.491, 1.439], "their_changes_from_the_crystal's_percent": [-2.8, 0.7, 0.1, -0.1, 0.2, -0.1, 0.0, 0.8, -2.8], "each_face's_anions_and_any_foreign_ones_inside": {"top": ["2 Cl on 2 cations at 2.40 Å, -0.82 e", "2 O on 4 cations at 1.95 Å, -1.62 e", "2 OH on 4 cations at 2.16 Å, -0.88 e"], "bottom": ["2 Cl on 2 cations at 2.40 Å, -0.82 e", "2 O on 4 cations at 1.95 Å, -1.62 e", "2 OH on 4 cations at 2.16 Å, -0.88 e"]}, "cell_A": [[5.921, 0.0, 0.0], [0.0, 8.374, 0.0], [0.0, 0.0, 31.1]], "fractional_positions": {"Cl": "0.2511 0.4991 0.7753; 0.2495 0.9990 0.7753; 0.0010 0.2481 0.2247; 0.9992 0.7481 0.2247", "H": "0.4229 0.7484 0.7412; 0.0777 0.2484 0.7412; 0.8275 0.4990 0.2588; 0.1728 0.9990 0.2588", "Mg": "0.0106 0.5177 0.7133; 0.4898 0.0177 0.7132; 0.0102 0.9796 0.7132; 0.4901 0.4796 0.7132; 0.7508 0.2488 0.6679; 0.7495 0.7488 0.6679; 0.2449 0.7488 0.6660; 0.2554 0.2489 0.6660; 0.9998 0.4994 0.6190; 0.5006 0.9994 0.6190; 0.9997 0.9984 0.6190; 0.5006 0.4984 0.6190; 0.7504 0.7490 0.5715; 0.7499 0.2489 0.5715; 0.2497 0.7489 0.5713; 0.2506 0.2490 0.5713; 0.0004 0.4991 0.5239; 0.0001 0.9987 0.5239; 0.5000 0.4987 0.5238; 0.5002 0.9991 0.5238; 0.7503 0.7491 0.4762; 0.7502 0.2487 0.4762; 0.2502 0.2491 0.4761; 0.2500 0.7487 0.4761; 0.9997 0.9989 0.4287; 0.0006 0.4989 0.4287; 0.4999 0.4989 0.4285; 0.5004 0.9989 0.4285; 0.7497 0.7494 0.3810; 0.2506 0.2494 0.3810; 0.7498 0.2484 0.3810; 0.2505 0.7484 0.3810; 0.9950 0.9988 0.3340; 0.0053 0.4988 0.3340; 0.4995 0.9989 0.3321; 0.5007 0.4989 0.3321; 0.7602 0.7680 0.2868; 0.2401 0.2680 0.2868; 0.7606 0.2299 0.2867; 0.2397 0.7299 0.2867", "O": "0.0061 0.2493 0.7131; 0.4942 0.7493 0.7131; 0.9972 0.7486 0.7089; 0.5031 0.2487 0.7089; 0.7502 0.9988 0.6690; 0.7502 0.4988 0.6690; 0.2503 0.4988 0.6662; 0.2500 0.9988 0.6661; 0.9993 0.2489 0.6198; 0.5010 0.7489 0.6197; 0.9991 0.7488 0.6176; 0.5012 0.2488 0.6176; 0.7501 0.9989 0.5718; 0.7501 0.4989 0.5717; 0.2502 0.4989 0.5714; 0.2502 0.9989 0.5713; 0.0000 0.2489 0.5240; 0.5003 0.7489 0.5239; 0.0000 0.7489 0.5235; 0.5003 0.2489 0.5234; 0.7500 0.9989 0.4766; 0.2503 0.4989 0.4765; 0.7500 0.4989 0.4761; 0.2503 0.9989 0.4760; 0.0001 0.2489 0.4286; 0.0001 0.7489 0.4285; 0.5002 0.7489 0.4282; 0.5002 0.2489 0.4282; 0.7491 0.9989 0.3824; 0.2512 0.4989 0.3824; 0.7493 0.4988 0.3802; 0.2510 0.9988 0.3802; 0.0003 0.2488 0.3338; 0.0000 0.7488 0.3338; 0.5002 0.7488 0.3310; 0.5001 0.2488 0.3310; 0.7472 0.9989 0.2911; 0.2531 0.4989 0.2911; 0.7560 0.4981 0.2869; 0.2443 0.9981 0.2869"}}, "run_times": ["a search of the faces with the learned potential PET-MAD, 5 runs (20 to 88 atoms): 69 to 397 s each on 16 vCPUs (AMD EPYC, Intel Xeon).", "relaxations with the learned potential PET-MAD (88 atoms): 56 s on 8 vCPUs (AMD EPYC).", "a film's PBEsol single point in Quantum ESPRESSO (20 atoms): 116 s on 16 vCPUs (AMD EPYC).", "a crystal's PBEsol single point in Quantum ESPRESSO (2 atoms): 17 s on 8 vCPUs (AMD EPYC)."]}